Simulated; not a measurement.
{"formula": "Ba3Ga4O9", "space_group": "P-1", "property": "Seebeck coefficient against doping and temperature", "of": {"carriers": "electrons"}, "method": {"name": "Boltzmann equation at a constant relaxation time, on HSE06's bands with spin–orbit coupling, as our own script fitted them to its levels and r²SCAN's", "program": "The DFT code and BoltzTraP2 26.3.1", "known_error": "In our only tests with gaps over 1 eV in r²SCAN, on three oxides and TiCoSb, whose gaps reach 2.2 eV, it fell short of all 14 measured coefficients, typically by a third. Our checks add no k-points between the lines that a note describes, so a value can occasionally be off by several times what they show, above all where many bands cross near an edge, as in a supercell."}, "notes": ["Each mass is that of one parabolic band with as many electrons and the same conductivity or Seebeck coefficient.", "The values without an axis are for grains of all orientations side by side. In so low a symmetry the axes are the conductivity's principal ones, which are found anew at each doping and temperature.", "While one sign of carrier conducts, the coefficient depends on how the relaxation time changes with energy, and not on its length. The second set of values has scattering in proportion to the density of states, which in doped crystals missed measurements by more, nearly always falling short, and sometimes had the wrong sign.", "The highest power factor is sought among the dopings of 10¹⁷ to 10²¹ per cm³ that give the coefficient the carriers' own sign, and leave the Fermi level within 0.5 eV of the gap.", "Doping only moves the Fermi level in the static crystal's bands, which is crude at 10²¹ per cm³. Phonon drag and polarons are left out, and whether the crystal can be so doped or so heated isn't calculated.", "The remaining notes are on the crystal's structure and ground state.", "The gap in r²SCAN is typically 20 to 30% too narrow, by our tests."], "caution": "Some of these results are doubtful; see the notes after them.", "values": {"net_doping_per_cm3": [1e+18, 1e+19, 1e+20, 1e+21], "seebeck_coefficient_microvolt_per_K": {"300 K": [-371, -184, -54, null], "600 K": [-461, -267, -102, null], "900 K": [-515, -318, -140, null]}, "seebeck_coefficient_with_scattering_by_density_of_states_microvolt_per_K": {"300 K": [-326, -144, -33, null], "600 K": [-414, -222, -68, null], "900 K": [-465, -270, -99, null]}, "seebeck_coefficient_by_axis_microvolt_per_K": {"best conducting": {"300 K": [-371, -184, -54, null], "600 K": [-461, -267, -102, null], "900 K": [-515, -319, -141, null]}, "second": {"300 K": [-371, -184, -54, null], "600 K": [-461, -267, -102, null], "900 K": [-514, -318, -140, null]}, "third": {"300 K": [-371, -184, -54, null], "600 K": [-461, -266, -101, null], "900 K": [-514, -318, -140, null]}}, "conductivity_over_relaxation_time_1e18_per_ohm_m_s": {"300 K": [0.072, 0.71, 6.8, null], "600 K": [0.07, 0.7, 6.7, null], "900 K": [0.068, 0.68, 6.5, null]}, "conductivity_over_relaxation_time_by_axis_1e18_per_ohm_m_s": {"best conducting": {"300 K": [0.076, 0.75, 7.1, null], "600 K": [0.074, 0.73, 7.0, null], "900 K": [0.072, 0.72, 6.9, null]}, "second": {"300 K": [0.071, 0.71, 6.7, null], "600 K": [0.069, 0.69, 6.6, null], "900 K": [0.067, 0.67, 6.5, null]}, "third": {"300 K": [0.069, 0.68, 6.5, null], "600 K": [0.067, 0.67, 6.4, null], "900 K": [0.065, 0.65, 6.2, null]}}, "fermi_level_above_the_conduction_band_bottom_eV": {"300 K": [-0.04, 0.03, 0.2, null], "600 K": [-0.15, -0.02, 0.18, null], "900 K": [-0.27, -0.08, 0.16, null]}, "conductivity_mass_in_electron_masses": {"300 K": [0.39, 0.39, 0.42, null], "600 K": [0.4, 0.4, 0.42, null], "900 K": [0.41, 0.42, 0.43, null]}, "seebeck_mass_in_electron_masses": {"300 K": [0.39, 0.39, 0.39, null], "600 K": [0.39, 0.39, 0.4, null], "900 K": [0.39, 0.39, 0.4, null]}, "highest_power_factor_over_relaxation_time_1e10_W_per_m_K2_s": {"300 K": 2.6, "600 K": 7.1, "900 K": 13}, "doping_at_that_power_factor_per_cm3": {"300 K": 2e+19, "600 K": 6e+19, "900 K": 1e+20}, "seebeck_coefficient_at_that_power_factor_microvolt_per_K": {"300 K": -132, "600 K": -132, "900 K": -135}, "gap_of_these_bands_eV": 4.67}, "structure": {"cell": {"a": 7.036, "b": 8.292, "c": 9.959, "alpha": 85.29, "beta": 73.96, "gamma": 73.74}, "sites": [["Ba", "2i", 0.053, 0.0558, 0.1884], ["Ba", "2i", 0.1789, 0.5629, 0.1584], ["Ba", "2i", 0.2962, 0.2181, 0.4654], ["Ga", "2i", 0.2592, 0.7321, 0.433], ["Ga", "2i", 0.3325, 0.5581, 0.7288], ["Ga", "2i", 0.407, 0.1803, 0.8032], ["Ga", "2i", 0.4356, 0.8171, 0.9127], ["O", "2i", 0.0348, 0.7996, 0.3651], ["O", "2i", 0.1925, 0.7173, 0.6246], ["O", "2i", 0.2211, 0.3786, 0.7754], ["O", "2i", 0.2638, 0.0286, 0.8887], ["O", "2i", 0.2846, 0.6718, 0.8927], ["O", "2i", 0.3048, 0.235, 0.1973], ["O", "2i", 0.3912, 0.5146, 0.361], ["O", "2i", 0.4122, 0.7927, 0.1027], ["O", "2i", 0.428, 0.8799, 0.3788]], "relaxed_in": "r²SCAN", "starting_structure": "a calculated one from the Materials Project"}, "ground_state": {"method": "r²SCAN", "program": "dft", "energy_above_hull_meV_per_atom": 0, "magnetic_order": "none"}, "notes_on_the_results": {"notes": ["The bands are r²SCAN's, corrected by a fit to HSE06's own levels at 37 k-points. Near the edges the fit misses a point that is left out of it by about 3 meV, on average.", "The bands have a gap of 4.67 eV, against a gap of 3.61 eV in r²SCAN with spin–orbit coupling.", "Within 0.3 eV of their bottom, the conduction bands have minima at Γ (one valley).", "The sums count the calculated bands' states within 1.2 eV of the band edges, with BoltzTraP2's limit on the Fermi function's argument (fd._FD_XMAX) set to 60. For the second set, our script finds the mean squared velocity at each energy in bins of 0.005 meV, on up to eight randomly shifted k-meshes.", "BoltzTraP2 interpolated the bands from 506 k-points that symmetry leaves distinct, and misses further points near the edges by about 1 meV. The crystal's lattice planes lie up to 9.6 Å apart, so each k-point near a band edge was put on a line of 12 across the zone, at right angles to those planes. As a check, the sums were repeated with lines of half as many, and with a Fourier series that is smoother from one line to the next, each time with other random shifts. That changes the given tables of Seebeck coefficients and conductivities by 3% or less, with a coefficient's size taken as at least 86 μV/K and at most 500.", "A null Seebeck coefficient at one doping is where the Fermi level would lie over 0.5 eV beyond the gap, which wasn't calculated."]}, "run_times": {"this_property": ["r²SCAN+SOC single point with band energies, 6 runs (32 atoms, 18 k-points): from 22 s (bands at 7 k-points) to 82 s (bands at 46 k-points) on 16 vCPUs (AMD EPYC), summing to 5.5 min.", "Gaussian-process model of a hybrid's correction to the bands, 3 runs: 2 s each on 4 vCPUs (AMD EPYC), summing to 6 s.", "HSE06+SOC single point with band energies, 5 runs (32 atoms, 12 k-points, bands at 6 k-points, light settings): 2.1 to 5.5 min each on 32 vCPUs, summing to 16 min.", "r²SCAN+SOC single point with band energies, 7 runs (32 atoms, 18 k-points): from 65 s to 3.8 min (both of those: bands at 54 k-points) on 16 vCPUs (Intel Xeon), summing to 18 min.", "BoltzTraP2, band interpolation and Boltzmann transport, 3 runs (32 atoms, 27 bands): from 30 s (341 irreducible k-points) to 36 s (506 irreducible k-points) on 4 vCPUs (AMD EPYC), summing to 97 s.", "BoltzTraP2, band interpolation and search for valleys (32 atoms, 27 bands, 131 irreducible k-points): 4 s on 4 vCPUs (AMD EPYC).", "Together these used 15 vCPU-hours."]}}